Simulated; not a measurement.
{"formula": "In5Bi", "space_group": "R32", "property": "surface energy and work function", "of": {"face": "(1 0 -1 1)", "terminations": ["In, with In at 0.87 Å and In at 1.57 Å beneath it as cut", "In, with In at 0.71 Å and Bi at 1.54 Å beneath it as cut"]}, "method": {"name": "r²SCAN on a slab", "program": "dft", "known_error": "In our r²SCAN tests, work functions were 0.2 eV too low on average and up to 0.7 (37 faces of 16 crystals), and five elements' mean surface energies within 21% of measurement; compounds' are untested."}, "notes": ["The surface stress is rough: in our test on one face of a metal, it went from 0.8 to 1.9 N/m with the mesh and the thickness.", "The cut breaks 28.9 In–In (3.28 to 3.61 Å) and 8.7 In–Bi (3.36 to 3.47 Å) bonds per nm², for the two new faces together.", "The slab's two sides differ, so its energy and stress are their means, and any pair of numbers is in the order of the terminations.", "The slab is bare and stoichiometric. A learned potential (PET-OMat) chose its cut and starting positions, from which r²SCAN relaxed it, with its middle held. A reconstruction may have been missed, and no other thickness was tried.", "The values leave out spin–orbit coupling."], "caution": "Some of these results are doubtful; see the notes after them.", "values": {"mean_surface_energy_J_per_m2": 0.36, "work_function_eV": [3.93, 3.9], "mean_tensile_surface_stress_averaged_over_directions_N_per_m": 0.2, "outer_atoms_move_out_from_slab_middle_A": [{"In": -0.55}, {"In": -0.31}]}, "structure": {"cell": {"a": 5.799, "c": 17.171}, "sites": [["In", "6c", 0, 0, 0.1794], ["In", "9d", 0.3261, 0, 0], ["Bi", "3b", 0, 0, 0.5]], "relaxed_in": "r²SCAN", "starting_structure": "a calculated one, made by putting other elements into a structure from the Materials Project or the Crystallography Open Database and relaxing it with the learned potential PET-OMat", "slab": {"atoms": 18, "thickness_A": 14.5, "surface_cell": {"a": 5.8, "b": 6.63, "gamma": 115.9}}}, "ground_state": {"method": "r²SCAN", "program": "dft", "energy_above_hull_meV_per_atom": 82, "magnetic_order": "none"}, "notes_on_the_results": {"notes": ["The atoms of so soft a crystal can stay where the learned potential left them, with forces under the limit, so the outer atoms' moves are unsure.", "Another cut of this face, which the learned potential puts about as low or lower, wasn't calculated to the end or failed a check.", "The remaining notes are on the crystal's structure and ground state.", "Another structure of this formula, one from Alexandria in space group Cmmm, lies 10 meV per atom below the crystal."]}, "run_times": {"this_property": ["The learned potential PET-OMat, first guess at the structure, which DFT may not use (6 atoms): 13 s on 4 vCPUs (AMD EPYC).", "The learned potential PET-OMat, screening and relaxations of candidate slabs, 3 runs (at most 112 atoms): from 43 s (1 face) to 4.8 min (14 faces) on 16 vCPUs, summing to 6.3 min.", "r²SCAN relaxation in a fixed cell, 7 runs (cell with vacuum): from 82 s (18 atoms, 49 k-points, 4 steps) to 98 min (48 atoms, 24 k-points, 20 steps) on 16 vCPUs, summing to 3.0 h.", "r²SCAN single point, 11 runs: from 15 s (18 atoms, 100 k-points, cell with vacuum) to 7.6 min (36 atoms, 60 k-points, cell with vacuum) on 16 vCPUs, summing to 23 min.", "r²SCAN single point, 3 runs (6 atoms): from 43 s (1,200 k-points) to 2.6 min (1,260 k-points) on 4 vCPUs (AMD EPYC), summing to 4.8 min.", "r²SCAN relaxation in a fixed cell, unconverged (36 atoms, 28 k-points, cell with vacuum, 50 steps): 77 min on 16 vCPUs (AMD EPYC).", "Together these used 77 vCPU-hours.", "These runs were for 7 cuts of its faces together."]}}